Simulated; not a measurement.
{"formula": "NaPdPtO4", "space_group": "Imma", "property": "effective masses", "method": {"name": "r²SCAN without spin–orbit coupling or phonons, as the bare bands' conductivity masses, averaged over each edge's carriers at 300 K", "program": "The DFT code and BoltzTraP2 26.3.1", "known_error": "We have no test on magnets or on bands as narrow as its holes', whose masses depend strongly on the functional, and whose real carriers often hop as small polarons."}, "notes": ["A carrier's mass is the harmonic mean over directions.", "The distance to the next band is the least at one k-point, among the states within 0.1 eV of the edge.", "Spin–orbit coupling on its heavy atoms can change the masses markedly.", "The moments are held in their order, which a real crystal may have lost at 300 K. Another order, even of nearly the same energy, can halve or double a heavy mass.", "The remaining notes are on the crystal's structure and ground state.", "r²SCAN can choose the wrong magnetic order, or give one to a crystal that really has none."], "caution": "Some of these results are doubtful; see the notes after them.", "structure": {"cell": {"a": 6.096, "b": 6.227, "c": 9.413}, "sites": [["Na", "4e", 0, 0.25, 0.6407], ["Pd", "4c", 0.25, 0.25, 0.25], ["Pt", "4a", 0, 0, 0], ["O", "8h", 0, 0.0361, 0.213], ["O", "8i", 0.2118, 0.25, 0.0046]], "relaxed_in": "r²SCAN", "starting_structure": "a calculated one from the Alexandria database"}, "values": {"electron_mass_mₑ": 1.4, "electron_masses_by_direction_mₑ": {"along a": 1.2, "along c": 1.5, "along b": 1.6}, "electron_density_of_states_mass_mₑ": 2.1, "effective_density_of_conduction_states_at_300_K_per_cm3": 7.7e+19, "distance_to_the_next_conduction_band_of_its_spin_eV": 0.0, "hole_mass_mₑ": 3.4, "hole_masses_by_direction_mₑ": {"along c": 2.6, "along b": 3.6, "along a": 4.3}, "hole_density_of_states_mass_mₑ": 6.0, "effective_density_of_valence_states_at_300_K_per_cm3": 3.7e+20, "distance_to_the_next_valence_band_of_its_spin_eV": 0.0}, "ground_state": {"method": "r²SCAN", "program": "dft", "energy_above_hull_meV_per_atom": 22, "magnetic_order": "antiferromagnetic"}, "notes_on_the_results": {"notes": ["The gap of these bands, 0.79 eV, is well under HSE06's, 2.03, so their edges may be other states than the real ones, or have other shapes.", "The magnetic cell is twice as large as the crystal's primitive cell. That folds the bands, so the next band can be the same one, brought from another wavevector.", "The remaining notes are on the crystal's structure and ground state.", "Without a U, the gap in r²SCAN of a compound with moments on an open d shell can be several times too narrow."]}, "run_times": {"this_property": ["r²SCAN single point with band energies, 7 runs (28 atoms, 96 k-points, spin-polarised): from 14 s (bands at 36 k-points) to 2.5 min (bands at 221 k-points) on 16 vCPUs, summing to 6.4 min.", "BoltzTraP2, band interpolation and Boltzmann transport (28 atoms, 16 bands, 515 irreducible k-points): 14 s on 4 vCPUs (AMD EPYC).", "Together these used 1.7 vCPU-hours."]}}